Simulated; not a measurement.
{"formula": "LiBaBS3", "space_group": "P2_1/c", "property": "electric field gradients and quadrupole couplings", "method": {"name": "r²SCAN", "program": "dft", "known_error": "In our tests on 74 crystals, 83 quadrupole couplings of various elements lay typically 10% from the measured ones, and within 25% four times in five, though small ones can be far off."}, "notes": ["The gradients are for atoms at rest. Vzz is the tensor's principal value of largest size. A coupling is the size of eQVzz/h, for the isotope's tabulated quadrupole moment Q (Stone, IAEA, INDC(NDS)-0833, 2021). A site's number counts its element's sites in the structure's order.", "The remaining notes are on the crystal's structure and ground state.", "The gap in r²SCAN is typically 20 to 30% too narrow, by our tests."], "caution": "Some of these results are doubtful; see the notes after them.", "values": {"sites": {"Li": {"Vzz_1e21_V_per_m2": -0.044, "asymmetry": 0.36, "isotope": "7Li", "quadrupole_coupling_size_MHz": 0.042, "highest_NQR_line_MHz": 0.022}, "Ba": {"Vzz_1e21_V_per_m2": -2.55, "asymmetry": 0.81, "isotope": "137Ba", "quadrupole_coupling_size_MHz": 14.5, "highest_NQR_line_MHz": 8.03}, "B": {"Vzz_1e21_V_per_m2": 2.41, "asymmetry": 0.15, "Vzz_axis": "at 89° to its shortest bond (to S)", "isotope": "11B", "quadrupole_coupling_size_MHz": 2.37, "highest_NQR_line_MHz": 1.19}, "S1": {"Vzz_1e21_V_per_m2": -8.31, "asymmetry": 0.99, "isotope": "33S", "quadrupole_coupling_size_MHz": 13.9, "highest_NQR_line_MHz": 8.03}, "S2": {"Vzz_1e21_V_per_m2": -8.6, "asymmetry": 1.0, "isotope": "33S", "quadrupole_coupling_size_MHz": 14.4, "highest_NQR_line_MHz": 8.33}, "S3": {"Vzz_1e21_V_per_m2": 8.55, "asymmetry": 0.82, "isotope": "33S", "quadrupole_coupling_size_MHz": 14.3, "highest_NQR_line_MHz": 7.93}}}, "structure": {"cell": {"a": 7.616, "b": 8.716, "c": 8.715, "beta": 116.16}, "sites": [["Li", "4e", 0.1146, 0.075, 0.2072], ["Ba", "4e", 0.3139, 0.6315, 0.1894], ["B", "4e", 0.2283, 0.1586, 0.9203], ["S", "4e", 0.0138, 0.1556, 0.7112], ["S", "4e", 0.2857, 0.5158, 0.5475], ["S", "4e", 0.3825, 0.1721, 0.4896]], "relaxed_in": "r²SCAN", "starting_structure": "a measured one from the Crystallography Open Database"}, "ground_state": {"method": "r²SCAN", "program": "dft", "energy_above_hull_meV_per_atom": 0, "magnetic_order": "none"}, "notes_on_the_results": {"notes": ["Among the atoms of B, Vzz lies along 2 different directions.", "By Löwdin's projections, B's p orbital along the axis of Vzz holds 0.63 electrons, and the two across it 0.84 each on average. These counts move charge from anions to cations, so they compare only between sites with like neighbours, and to about 0.03 electron. In our tests such counts followed large changes of a gradient, but not always those of about 10%.", "Where the asymmetry is near 1, Vzz's sign and axis say little."]}, "run_times": {"this_property": ["r²SCAN single point with electric field gradients (24 atoms, 90 k-points): 13 s on 16 vCPUs (AMD EPYC).", "r²SCAN single point (24 atoms, 90 k-points): 16 s on 16 vCPUs (AMD EPYC).", "Together these used 7.7 vCPU-minutes."]}}